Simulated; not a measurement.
{"series": "Substitutes for C, and its vacancy, at the basal 90° Shockley partial (Si core; single period) in 4H-SiC", "what_changes": "the defect", "about": "These values are gathered from the members' own records, and the series may have further members that aren't given here. A pair of members is compared in the methods that have both. The methods disagree on it if two put it in opposite orders, each by more than any stated margin, and it's otherwise too close to tell if one is within that margin. Signs are counted likewise. A percentage is null where the mean size is within the margin. Agreement between methods doesn't show that they're right.", "quantities": [{"quantity": "the binding energy at the best place found, with the Fermi level at mid-gap unless a note says otherwise, in eV (positive for attraction)", "methods_and_checks": ["Plane-wave PAW DFT, on periodic arrays of dislocations 1 to 4 nm apart. r²SCAN relaxed the structures, and the other methods are single points. This kind of calculation missed its small check against measurements. In Si, r²SCAN binds neutral O 44% and neutral B 90% more strongly than measured, and neutral Au 53% more weakly, though measurements average over sites. A weaker check of sites, mostly against images of nitride alloys, passed with 9 of 10: in eight cases in GaN, AlN and diamond (four from one experiment) r²SCAN puts the solute on the observed side of the core, as its size alone would, and in GaN it picks the dislocation that gathers more Al, but not the one that gathers more Mg. Binding energies in other hosts, and the charge levels, are unchecked."], "members": [{"member": "vacancy", "note": "Its charge is 0 at the core and +2 in the perfect crystal. Its record lists doubts.", "r²SCAN": 2.87, "HSE06": 2.59, "dielectric-dependent r²SCAN hybrid": 2.77}, {"member": "B", "note": "Its charge is −1 at the core and −1 in the perfect crystal. Its record lists doubts.", "r²SCAN": 0.94, "HSE06": 0.97, "dielectric-dependent r²SCAN hybrid": 0.97}, {"member": "N", "note": "Its charge is +1 at the core and +1 in the perfect crystal. Its record lists doubts.", "r²SCAN": 0.26, "HSE06": 0.25, "dielectric-dependent r²SCAN hybrid": 0.27}, {"member": "O", "note": "Its charge is +1 at the core and +2 in the perfect crystal. Its record lists doubts.", "r²SCAN": 1.21, "HSE06": 1.01, "dielectric-dependent r²SCAN hybrid": 1.17}, {"member": "F", "note": "Its charge is +1 at the core and +1 in the perfect crystal. Its record lists doubts.", "r²SCAN": 2.25, "HSE06": 2.23, "dielectric-dependent r²SCAN hybrid": 2.31}, {"member": "Si", "r²SCAN": 2.39, "HSE06": 2.38, "dielectric-dependent r²SCAN hybrid": 2.45}, {"member": "P", "note": "Its charge is +1 at the core and +1 in the perfect crystal.", "r²SCAN": 1.66, "HSE06": 1.63, "dielectric-dependent r²SCAN hybrid": 1.7}, {"member": "S", "note": "Its charge is +2 at the core and +2 in the perfect crystal.", "r²SCAN": 1.31, "HSE06": 1.26, "dielectric-dependent r²SCAN hybrid": 1.34}, {"member": "Cl", "note": "Its charge is +1 at the core and +3 in the perfect crystal. Its record lists doubts.", "r²SCAN": 2.12, "HSE06": 1.7, "dielectric-dependent r²SCAN hybrid": 1.85}], "agreement": {"margin": 0.03, "all methods": {"on_each_member's_sign": {"agree": 9, "disagree": 0}, "on_each_pair's_order": {"agree": 36, "disagree": 0}}, "HSE06 against r²SCAN": {"on_each_member's_sign": {"agree": 9, "disagree": 0}, "on_each_pair's_order": {"agree": 36, "disagree": 0}, "mean_difference": -0.11, "mean_absolute_difference_as_percent_of_the_mean_size": 7.0, "mean_absolute_difference_in_changes_between_members_as_percent_of_their_mean_size": 17.1}, "dielectric-dependent r²SCAN hybrid against r²SCAN": {"on_each_member's_sign": {"agree": 9, "disagree": 0}, "on_each_pair's_order": {"agree": 36, "disagree": 0}, "mean_difference": -0.02, "mean_absolute_difference_as_percent_of_the_mean_size": 4.3, "mean_absolute_difference_in_changes_between_members_as_percent_of_their_mean_size": 11.2}}}]}